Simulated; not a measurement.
{"formula": "C14H22O2", "space_group": "P2_1", "property": "effective masses", "method": {"name": "r²SCAN+rVV10 without spin–orbit coupling or phonons, as the bare bands' conductivity masses, averaged over each edge's carriers at 300 K", "program": "The DFT code and BoltzTraP2 26.3.1"}, "notes": ["A carrier's mass is the harmonic mean over directions.", "The distance to the next band is the least at one k-point, among the states within 0.1 eV of the edge.", "A density-of-states mass gives the effective density of states at 300 K, and can lie under the conductivity mass where a band isn't parabolic.", "Values are capped at 50 mₑ. A heavier mass is only rough, and the interpolation's noise can make it far too light.", "Coordinates of k are in the reciprocal axes of the conventional cell.", "The remaining notes are on the crystal's structure and ground state.", "In a crystal of molecules, the gap in r²SCAN+rVV10 was typically 35 to 45% narrower than by G₀W₀ in our tests."], "values": {"electron_mass_mₑ": 11, "electron_masses_by_direction_mₑ": {"along b": 4.0, "at 8° from c": "over 50", "at 8° from the normal to the bc plane": "over 50"}, "electron_density_of_states_mass_mₑ": 8.8, "effective_density_of_conduction_states_at_300_K_per_cm3": 6.6e+20, "conduction_bottom_at": "zone-boundary point k = (0, 0, 0.5)", "distance_to_the_next_conduction_band_eV": 0.11, "hole_mass_mₑ": "over 50", "hole_masses_by_direction_mₑ": {"at 16° from [10−1]": 36, "along b": 48, "at 19° from [101]": "over 50"}, "hole_density_of_states_mass_mₑ": 22, "effective_density_of_valence_states_at_300_K_per_cm3": 2.6e+21, "valence_top_at": "zone-boundary point k = (0.5, 0, 0)", "distance_to_the_next_valence_band_eV": 0.0}, "structure": {"cell": {"a": 9.482, "b": 6.288, "c": 9.881, "beta": 104.9}, "sites": [["C", "2a", 0.0252, 0, 0.2845], ["C", "2a", 0.0242, 0.9318, 0.8384], ["C", "2a", 0.1262, 0.6007, 0.7532], ["C", "2a", 0.1301, 0.338, 0.2102], ["C", "2a", 0.1352, 0.754, 0.876], ["C", "2a", 0.1445, 0.1698, 0.3259], ["C", "2a", 0.1579, 0.7122, 0.6264], ["C", "2a", 0.2446, 0.5132, 0.2577], ["C", "2a", 0.2534, 0.4504, 0.8168], ["C", "2a", 0.2971, 0.0732, 0.3606], ["C", "2a", 0.2973, 0.8078, 0.9263], ["C", "2a", 0.3746, 0.5991, 0.9026], ["C", "2a", 0.397, 0.4283, 0.3103], ["C", "2a", 0.4154, 0.2429, 0.4091], ["H", "2a", 0.0307, 0.0362, 0.9286], ["H", "2a", 0.0358, 0.8845, 0.3692], ["H", "2a", 0.0406, 0.9124, 0.193], ["H", "2a", 0.0473, 0.0326, 0.7561], ["H", "2a", 0.0859, 0.8474, 0.5917], ["H", "2a", 0.1064, 0.6584, 0.9584], ["H", "2a", 0.1329, 0.25, 0.4213], ["H", "2a", 0.1535, 0.2569, 0.1194], ["H", "2a", 0.1426, 0.5997, 0.5397], ["H", "2a", 0.2192, 0.5988, 0.3455], ["H", "2a", 0.2183, 0.3398, 0.8883], ["H", "2a", 0.243, 0.6293, 0.1752], ["H", "2a", 0.2697, 0.7715, 0.6496], ["H", "2a", 0.3078, 0.9547, 0.4436], ["H", "2a", 0.3144, -0.0094, 0.2684], ["H", "2a", 0.3245, 0.9367, 0.8634], ["H", "2a", 0.3287, 0.8599, 0.0356], ["H", "2a", 0.3708, 0.2343, 0.7489], ["H", "2a", 0.4052, 0.3062, 0.5099], ["H", "2a", 0.4317, 0.5251, 1.0014], ["H", "2a", 0.455, 0.6282, 0.8428], ["H", "2a", 0.4747, 0.6784, 0.5758], ["O", "2a", 0.2927, 0.333, 0.7094], ["O", "2a", 0.5004, 0.508, 0.2766]], "relaxed_in": "r²SCAN+rVV10", "starting_structure": "a measured one from the Crystallography Open Database"}, "ground_state": {"method": "r²SCAN+rVV10", "program": "dft", "energy_above_hull_meV_per_atom": 96, "magnetic_order": "none"}, "notes_on_the_results": {"notes": ["Electrons, whose edge lies at the zone-boundary point k = (0, 0, 0.5): 4.01 mₑ along b, 100 at 8° from c and 270 at 8° from the normal to the bc plane, with a harmonic mean of 11.4. Their density-of-states mass, with all bands and valleys, is 8.84 mₑ. At the edge's own wavevector, the next band lies 0.23 eV higher. Among the states within 0.1 eV of the edge, that vertical distance falls to about 0.11 eV.", "The valence band comes within 0.02 eV of its top at the zone-boundary point k = (0, 0, 0.5) too.", "Holes, whose edge lies at the zone-boundary point k = (0.5, 0, 0): 35.9 mₑ at 16° from [10−1], 47.6 along b and 110 at 19° from [101], with a harmonic mean of 52. Their band comes within 0.02 eV of that edge at the zone-boundary point k = (0, 0, 0.5), where the gap counts as direct. Their density-of-states mass, with all bands and valleys, is 22.3 mₑ. At the edge's own wavevector, the next band lies 0.09 eV lower. Among the states within 0.1 eV of the edge, that vertical distance falls to zero.", "The remaining notes are on the crystal's structure and ground state.", "Its volume ends 5% smaller than in the measured structure from which it began. The calculation leaves out thermal and zero-point expansion."], "on_the_method": {"known_error": "We have no test on crystals of molecules or on bands as narrow as its electrons' and holes', whose masses depend strongly on the functional, and whose real carriers often hop as small polarons."}}, "run_times": {"this_property": ["r²SCAN+rVV10 single point with band energies, 5 runs (76 atoms, 18 k-points): from 15 s (bands at 1 k-point) to 3.3 min (bands at 320 k-points) on 16 vCPUs (Intel Xeon), summing to 8.4 min.", "BoltzTraP2, band interpolation and Boltzmann transport (76 atoms, 6 bands, 184 irreducible k-points): 10 s on 4 vCPUs (AMD EPYC).", "Together these used 2.2 vCPU-hours."]}}